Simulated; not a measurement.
{"material": "La₃Sn₇ on CdTe(001)", "family": "metallic compounds on III–V and II–VI semiconductors", "design": {"semiconductor": "CdTe", "face": "(001)", "contact": "La3Sn7"}, "name": "La₃Sn₇ on CdTe(001)", "semiconductor": "CdTe", "semiconductor_face": "(001)", "contact": "La3Sn7", "contact_structure": "relaxed from COD 1563210", "contact_space_group": "Cmmm", "spin": "none, so any magnetic order is left out", "terminating_element": null, "segregated_element": null, "method": "Periodic cells of alternating semiconductor and contact, each with two interfaces and its own orientation of the contact, which takes the strain. The learned potential PET-MAD chose each cell's endings and arrangement. Our DFT code then relaxed all but the semiconductor's middle in r²SCAN (PAW, 480 eV). A barrier joins r²SCAN's Fermi level to the bulk's HSE06 band edges through the electrostatic potential in that middle, with spin–orbit coupling in the valence edge. It and the interface energy are means of the cell's two interfaces. The interface energy is against the bulk semiconductor and the strained contact, whose strain energy is the learned potential's, at the chemical potentials given, which are in the middle of any range that is left free, and against the pure element for any added atoms. That with no reservoir has each cell at the potentials that favour it least, of those that the two crystals allow. A relaxation has settled once its forces are under 0.12 eV/Å and the next step promises under 0.03 eV, or once they are under 0.35 eV/Å and two steps have gained under 0.03 eV.", "check_against_measurements": {"summary": "This method failed its comparison with measurements on such contacts. Against 47 published barriers of cleanly laid contacts on III–V crystals, nearly all pure metals and two on an antimony-covered face, it was 0.30 eV off (root mean square), and 0.19 eV too low on average. The difference between two contacts on one crystal was 0.22 eV off, which is worse than the 0.17 eV of predicting none, though the difference between two semiconductors under one metal did beat that. These compounds, the ordered alloys and interface energies are unchecked. So these values are this method's, and aren't known to be a real contact's.", "properties": {}}, "notes": ["every interface is clean and at 0 K; the search lets the outer 3 to 4 Å of each crystal mix, which for a reactive metal can take up most or all of the contact, as that may be only 11 Å thick", "the search is short and can miss the lowest arrangement, and the barriers have no image lowering or band bending", "the k-mesh is shifted to leave out the zone's centre, so states at a band's very edge aren't sampled; a negative barrier means that the Fermi level lies in the band, and its size is rough", "VASP supplied the band edges' small steps from the k-mesh to the true extrema, and the spin–orbit shift", "the comparison with measurements above has no II–VI crystal; in a separate one, electron barriers on ZnS, ZnTe and CdTe were nearly 0.4 eV too low"], "caution": "Some of these results are doubtful; see the notes after them.", "electron_barrier_eV": 0.32, "hole_barrier_eV": 0.93, "hse06_band_gap_eV": 1.24, "interface_energy_J_per_m2": -0.55, "interface_energy_with_no_reservoir_J_per_m2": 0.43, "values_are": "means over the cells", "cells_without_a_result": 0, "barrier_standard_error_eV": 0.14, "barrier_standard_error_is": "from the 0.14 eV by which such a contact's cells usually scatter", "chemical_potentials_against_the_elements_eV": {"Cd": -0.57, "Te": -0.57, "La": -1.26, "Sn": -0.54}, "cells": [{"contact_face": "(010)", "contact_strains_percent": [1.3, -1.1], "area_angstrom2": 43.0, "formula": "Cd14La11Sn18Te16", "electron_barrier_eV": 0.32, "hole_barrier_eV": 0.93, "interface_energy_J_per_m2": -0.55, "k_mesh": [4, 4, 1], "largest_force_eV_per_angstrom": 0.076, "relaxation_settled": true, "thickest_mixed_layer_angstrom": 0.8, "contact_atoms": 29, "contact_atoms_over_3.6_angstrom_from_the_semiconductors": 23, "structure_from_the_learned_potential": {"lattice_angstrom": [[4.639, 4.639, 0.0], [-4.639, 4.639, 0.0], [-1.234, -0.015, 44.865]], "species": ["Sn", "Sn", "Sn", "Sn", "La", "La", "Te", "Te", "Cd", "Cd", "Te", "Te", "Cd", "Cd", "Te", "Te", "Cd", "Cd", "Te", "Te", "Cd", "Cd", "Te", "Te", "Cd", "Cd", "Te", "Te", "Cd", "Cd", "Te", "Te", "Cd", "Te", "Te", "La", "Cd", "La", "La", "Sn", "Sn", "Sn", "Sn", "La", "La", "Sn", "Sn", "Sn", "Sn", "Sn", "Sn", "La", "La", "Sn", "Sn", "Sn", "Sn", "La", "La"], "cartesian_positions_angstrom": [[2.334, 4.638, -16.498], [-2.304, 4.638, -16.498], [0.017, 9.281, -14.638], [0.017, 4.642, -14.639], [-2.301, 6.964, -13.727], [2.338, 6.964, -13.727], [-2.308, 4.645, -11.49], [2.331, 4.645, -11.49], [0.013, 9.272, -9.824], [0.013, 4.633, -9.824], [0.009, 2.316, -8.194], [0.01, 6.955, -8.194], [-2.308, 2.32, -6.555], [2.331, 2.32, -6.555], [-2.32, 4.639, -4.92], [2.32, 4.639, -4.92], [4.639, 4.639, -3.28], [0.0, 4.639, -3.28], [0.0, 2.32, -1.64], [0.0, 6.959, -1.64], [2.32, 6.959, 0.0], [2.32, 2.32, 0.0], [-2.32, 4.639, 1.64], [2.32, 4.639, 1.64], [4.639, 4.639, 3.28], [0.0, 4.639, 3.28], [0.0, 2.32, 4.92], [0.0, 6.959, 4.92], [2.328, 7.092, 6.546], [2.328, 2.175, 6.541], [-2.624, 4.635, 8.314], [2.548, 4.632, 8.097], [-0.027, 4.63, 9.095], [0.311, 6.65, 11.319], [0.312, 2.613, 11.322], [3.083, 4.634, 11.245], [-1.898, 4.621, 12.221], [1.063, 6.995, 14.381], [1.065, 2.243, 14.38], [3.324, 4.62, 14.816], [-1.216, 4.618, 15.152], [-3.568, 4.62, 16.99], [1.166, 4.62, 16.996], [-1.21, 2.285, 17.81], [-1.208, 6.953, 17.81], [3.418, 4.622, 20.17], [-1.241, 4.621, 20.13], [1.105, 6.924, 20.185], [1.106, 2.304, 20.184], [1.119, 4.623, 22.671], [-3.549, 4.623, 22.667], [-1.214, 6.924, 22.614], [-1.214, 2.324, 22.614], [1.105, 6.937, 25.087], [1.105, 2.295, 25.087], [-1.221, 4.622, 25.102], [3.417, 4.621, 25.089], [-1.216, 6.945, 27.474], [-1.216, 2.302, 27.474]]}, "structure_relaxed_in_r2scan": {"lattice_angstrom": [[4.639, 4.639, 0.0], [-4.639, 4.639, 0.0], [-1.234, -0.018, 44.905]], "species": ["Sn", "Sn", "Sn", "Sn", "La", "La", "Te", "Te", "Cd", "Cd", "Te", "Te", "Cd", "Cd", "Te", "Te", "Cd", "Cd", "Te", "Te", "Cd", "Cd", "Te", "Te", "Cd", "Cd", "Te", "Te", "Cd", "Cd", "Te", "Te", "Cd", "Te", "Te", "La", "Cd", "La", "La", "Sn", "Sn", "Sn", "Sn", "La", "La", "Sn", "Sn", "Sn", "Sn", "Sn", "Sn", "La", "La", "Sn", "Sn", "Sn", "Sn", "La", "La"], "cartesian_positions_angstrom": [[2.34, 4.641, -16.555], [-2.304, 4.641, -16.558], [0.018, 9.282, -14.676], [0.016, 4.643, -14.676], [-2.301, 6.962, -13.722], [2.338, 6.961, -13.722], [-2.308, 4.641, -11.458], [2.331, 4.641, -11.458], [0.011, 9.276, -9.816], [0.011, 4.637, -9.816], [0.008, 2.318, -8.181], [0.008, 6.957, -8.181], [-2.312, 2.32, -6.553], [2.327, 2.32, -6.553], [-2.32, 4.639, -4.92], [2.32, 4.639, -4.92], [4.639, 4.639, -3.28], [0.0, 4.639, -3.28], [0.0, 2.32, -1.64], [0.0, 6.959, -1.64], [2.32, 6.959, 0.0], [2.32, 2.32, 0.0], [-2.32, 4.639, 1.64], [2.32, 4.639, 1.64], [4.639, 4.639, 3.28], [0.0, 4.639, 3.28], [0.0, 2.32, 4.92], [0.0, 6.959, 4.92], [2.325, 7.07, 6.566], [2.325, 2.198, 6.566], [-2.63, 4.634, 8.294], [2.503, 4.633, 8.112], [-0.064, 4.631, 9.184], [0.332, 6.69, 11.313], [0.33, 2.567, 11.311], [3.002, 4.626, 11.322], [-2.054, 4.628, 12.135], [1.098, 7.012, 14.386], [1.098, 2.238, 14.384], [3.355, 4.624, 14.794], [-1.192, 4.625, 15.153], [-3.591, 4.624, 17.002], [1.241, 4.623, 16.959], [-1.184, 2.322, 17.792], [-1.183, 6.925, 17.792], [3.405, 4.622, 20.126], [-1.222, 4.622, 20.175], [1.12, 6.94, 20.174], [1.12, 2.293, 20.173], [1.094, 4.624, 22.648], [-3.51, 4.624, 22.622], [-1.208, 6.968, 22.63], [-1.207, 2.284, 22.63], [1.102, 6.934, 25.098], [1.102, 2.297, 25.098], [-1.219, 4.623, 25.072], [3.426, 4.624, 25.119], [-1.216, 6.936, 27.476], [-1.216, 2.309, 27.476]]}}], "notes_on_the_results": {"notes": ["in cell 1 the two interfaces together are rich in the semiconductor's anions, as the search could choose among a face's endings and add atoms; a real contact with fewer to draw on could have another barrier", "a negative interface energy may mean that the two crystals gain by reacting, or may come from where a free chemical potential was put in its range. The barrier is that of the arrangements found, and another search could give a different one", "the search could add or remove atoms at the chemical potentials given, as if from a reservoir, and the interface energy includes what that gained; had the two crystals been their only source, with pure elements left over, the same cells would give 0.43 J/m², or less if those elements reacted in turn", "the calculated gap is 0.2 to 0.4 eV narrower than the measured one"]}, "run_times": ["structure search with the learned potential PET-MAD (59 atoms): 325 s on 16 vCPUs (AMD EPYC).", "r²SCAN relaxation in our DFT code (59 atoms): 136 s on 16 vCPUs (Intel Xeon).", "r²SCAN single point in our DFT code (59 atoms): 209 s on 16 vCPUs (AMD EPYC)."]}